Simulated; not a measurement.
{"formula": "KNiPO4", "space_group": "R-3", "property": "magnetic ground state among collinear orders", "method": {"name": "r²SCAN+U (U = 2.4 eV on Ni)", "program": "dft", "known_error": "On oxides and halides with a U in our tests, it told rightly whether a magnet has a net moment or is an antiferromagnet in 158 of 184, missed measured ordered moments by 0.3 μB on average, and gave an order to 10 of 11 that really have none. Its competing phases and elements may have used any of our builds. Put on one zero, their energies agreed within 0.13 meV per atom in nine of ten, but about one magnetic run in fifty ended in another state."}, "notes": ["The moments are spins alone, and a site's is that within a sphere whose radius is about 0.4 of its atom's shortest bond.", "In our tests on oxides of divalent Mn or Ni, the gap in r²SCAN with a U was mostly too narrow, by up to 1.8 eV."], "caution": "Some of these results are doubtful; see the notes after them.", "structure": {"cell": {"a": 4.841, "c": 28.029}, "sites": [["K", "6c", 0, 0, 0.2109], ["Ni", "6c", 0, 0, 0.3349], ["P", "6c", 0, 0, 0.061], ["O", "6c", 0, 0, 0.1154], ["O", "18f", 0.0056, 0.3071, 0.9572]], "relaxed_in": "r²SCAN+U (U = 2.4 eV on Ni)", "starting_structure": "a calculated one from the Open Quantum Materials Database"}, "values": {"magnetic_order": "antiferromagnetic", "kind_of_order_is_decided_in_this_method": true, "net_moment_μB_per_formula_unit": 0.0, "site_moments_μB": {"Ni": [1.72, -1.72]}, "list_of_orders": [{"order": "spins opposed in 1/3 of the Ni–Ni pairs at 2.80 Å and all at 9.26 Å", "energy_meV_per_magnetic_atom": -5.8}, {"order": "spins opposed in 1/3 of the Ni–Ni pairs at 2.80 Å and none at 9.26 Å", "energy_meV_per_magnetic_atom": -5.8}, {"order": "spins opposed in all of the Ni–Ni pairs at 2.80 Å and none at 9.26 Å", "energy_meV_per_magnetic_atom": -5.7}, {"order": "the ground state's order (spins opposed in all of the Ni–Ni pairs at 2.80 Å and all at 9.26 Å)", "energy_meV_per_magnetic_atom": -5.7}, {"order": "parallel spins", "energy_meV_per_magnetic_atom": 0}]}, "ground_state": {"method": "r²SCAN+U", "program": "dft", "energy_above_hull_meV_per_atom": 0}, "notes_on_the_results": {"notes": ["By their coarse meshes of k-points, the list's energies can be several meV off.", "Spins are opposed in all of the Ni–Ni pairs at 2.80 Å. The spins form alternating (101) layers, 1.4 to 2.8 Å apart.", "This is the lowest state found from nine collinear starts. The list's distances and energies, per Ni, are from rougher runs with fewer k-points, on the structure relaxed from parallel spins. With the full k-points, and relaxed only where that promised a gain, this state lies 5.7 meV per Ni below parallel spins. Relaxing this order promised next to no gain, so its structure is the one to which the parallel start relaxed. The order that is lowest in the list has no final run to set against this one, so the pattern of the opposed spins is in doubt. The list leaves out further states, from 0.0 up."]}}